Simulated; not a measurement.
{"formula": "CsYCdSe3", "space_group": "Cmcm", "property": "Seebeck coefficient against doping and temperature", "of": {"carriers": "holes"}, "method": {"name": "Boltzmann equation at a constant relaxation time, on r²SCAN's bands with spin–orbit coupling and without rVV10", "program": "The DFT code and BoltzTraP2 26.3.1", "known_error": "In our only tests with gaps over 1 eV in r²SCAN, on three oxides and TiCoSb, whose gaps reach 2.2 eV, it fell short of all 14 measured coefficients, typically by a third. Our checks add no k-points between the lines that a note describes, so a value can occasionally be off by several times what they show, above all where many bands cross near an edge, as in a supercell."}, "notes": ["Each mass is that of one parabolic band with as many holes and the same conductivity or Seebeck coefficient.", "The values without an axis are for grains of all orientations side by side.", "While one sign of carrier conducts, the coefficient depends on how the relaxation time changes with energy, and not on its length. The second set of values has scattering in proportion to the density of states, which in doped crystals missed measurements by more, nearly always falling short, and sometimes had the wrong sign.", "The highest power factor is sought among the dopings of 10¹⁷ to 10²¹ per cm³ that give the coefficient the carriers' own sign, and leave the Fermi level within 0.5 eV of the gap.", "Doping only moves the Fermi level in the static crystal's bands, which is crude at 10²¹ per cm³. Phonon drag and polarons are left out, and whether the crystal can be so doped or so heated isn't calculated.", "The remaining notes are on the crystal's structure and ground state.", "The gap in r²SCAN+rVV10 is typically 20 to 30% too narrow, by our tests."], "values": {"net_doping_per_cm3": [1e+18, 1e+19, 1e+20, 1e+21], "seebeck_coefficient_microvolt_per_K": {"300 K": [497, 305, 147, 40], "600 K": [618, 421, 234, 81], "900 K": [682, 484, 290, 122]}, "seebeck_coefficient_with_scattering_by_density_of_states_microvolt_per_K": {"300 K": [411, 218, 67, 6], "600 K": [527, 330, 149, 25], "900 K": [596, 398, 208, 53]}, "seebeck_coefficient_by_axis_microvolt_per_K": {"a": {"300 K": [486, 293, 134, 44], "600 K": [610, 413, 228, 92], "900 K": [684, 487, 295, 138]}, "b": {"300 K": [512, 320, 161, 46], "600 K": [633, 435, 246, 82], "900 K": [687, 488, 293, 112]}, "c": {"300 K": [520, 328, 169, 31], "600 K": [631, 433, 241, 62], "900 K": [676, 478, 281, 93]}}, "conductivity_over_relaxation_time_1e18_per_ohm_m_s": {"300 K": [0.033, 0.32, 2.7, 17], "600 K": [0.024, 0.24, 2.2, 15], "900 K": [0.018, 0.18, 1.8, 13]}, "conductivity_over_relaxation_time_by_axis_1e18_per_ohm_m_s": {"a": {"300 K": [0.063, 0.61, 4.9, 27], "600 K": [0.042, 0.41, 3.8, 25], "900 K": [0.032, 0.32, 3.0, 23]}, "b": {"300 K": [0.011, 0.11, 1.0, 7.9], "600 K": [0.0094, 0.093, 0.9, 6.8], "900 K": [0.0076, 0.076, 0.74, 5.7]}, "c": {"300 K": [0.023, 0.23, 2.2, 17], "600 K": [0.02, 0.2, 1.9, 14], "900 K": [0.016, 0.16, 1.5, 11]}}, "fermi_level_below_the_valence_band_top_eV": {"300 K": [-0.08, -0.02, 0.06, 0.22], "600 K": [-0.24, -0.12, 0.01, 0.2], "900 K": [-0.42, -0.24, -0.06, 0.17]}, "conductivity_mass_in_electron_masses": {"300 K": [0.86, 0.88, 1.0, 1.6], "600 K": [1.2, 1.2, 1.3, 1.9], "900 K": [1.5, 1.5, 1.6, 2.1]}, "seebeck_mass_in_electron_masses": {"300 K": [1.0, 1.1, 1.3, 1.3], "600 K": [1.3, 1.3, 1.4, 1.4], "900 K": [1.4, 1.4, 1.5, 1.5]}, "highest_power_factor_over_relaxation_time_1e10_W_per_m_K2_s": {"300 K": 6.3, "600 K": 14, "900 K": 21}, "doping_at_that_power_factor_per_cm3": {"300 K": 2e+20, "600 K": 3e+20, "900 K": 5e+20}, "seebeck_coefficient_at_that_power_factor_microvolt_per_K": {"300 K": 111, "600 K": 157, "900 K": 167}, "gap_of_these_bands_eV": 2.59}, "structure": {"cell": {"a": 4.247, "b": 15.82, "c": 11.094}, "sites": [["Cs", "4c", 0, 0.2571, 0.25], ["Y", "4a", 0, 0, 0], ["Cd", "4c", 0, 0.5431, 0.25], ["Se", "4c", 0, 0.9407, 0.25], ["Se", "8f", 0, 0.379, 0.5444]], "relaxed_in": "r²SCAN+rVV10", "starting_structure": "a measured one from the Crystallography Open Database"}, "ground_state": {"method": "r²SCAN+rVV10", "program": "dft", "energy_above_hull_meV_per_atom": 0, "magnetic_order": "none"}, "notes_on_the_results": {"notes": ["The bands have a gap of 2.59 eV, against a gap of 2.70 eV without spin–orbit coupling.", "Within 0.3 eV of their top, the valence bands have maxima at Γ (one valley) and at Γ (one valley, 0.08 eV lower).", "The sums count the calculated bands' states within 1.2 eV of the band edges, with BoltzTraP2's limit on the Fermi function's argument (fd._FD_XMAX) set to 60. For the second set, our script finds the mean squared velocity at each energy in bins of 0.005 meV, on up to eight randomly shifted k-meshes.", "BoltzTraP2 interpolated the bands from 204 k-points that symmetry leaves distinct, and misses further points near the edges by about 1 meV. The crystal's lattice planes lie up to 11.1 Å apart, so each k-point near a band edge was put on a line of 12 across the zone, at right angles to those planes. As a check, the sums were repeated with lines of half as many, and with a Fourier series that is smoother from one line to the next, each time with other random shifts. That changes the given tables of Seebeck coefficients and conductivities by 4% or less, with a coefficient's size taken as at least 86 μV/K and at most 500."]}, "run_times": {"this_property": ["r²SCAN single point, 2 runs (12 atoms): 15 s (24 k-points) and 19 s (120 k-points) on 4 vCPUs (AMD EPYC).", "r²SCAN single point with band energies (12 atoms, 24 k-points, bands at 49 k-points): 9 s on 16 vCPUs (Intel Xeon).", "r²SCAN single point with band energies (12 atoms, 24 k-points, bands at 8 k-points): 12 s on 4 vCPUs (AMD EPYC).", "r²SCAN+SOC single point with band energies, 3 runs (12 atoms, 24 k-points): from 24 s (bands at 28 k-points) to 54 s (bands at 47 k-points) on 16 vCPUs (Intel Xeon), summing to 1.9 min.", "r²SCAN+SOC single point with band energies (12 atoms, 24 k-points, bands at 109 k-points): 2.2 min on 16 vCPUs (Intel Xeon).", "BoltzTraP2, band interpolation and Boltzmann transport, 3 runs (12 atoms, 13 bands): from 8 s (204 irreducible k-points) to 9 s (152 irreducible k-points) on 4 vCPUs (Intel Xeon), summing to 26 s.", "BoltzTraP2, band interpolation and search for valleys (12 atoms, 13 bands, 101 irreducible k-points): 2 s on 4 vCPUs (AMD EPYC).", "Together these used 73 vCPU-minutes."]}}